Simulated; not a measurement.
{"formula": "NiSe2", "space_group": "Pa-3", "property": "relaxed structure and ground state", "method": {"name": "LDA", "program": "dft", "in_general": "The crystal is relaxed with density functional theory in a plane-wave PAW code, using LDA, the local density approximation, with spin. DFT starts from a learned potential's guess (PET-MAD or PET-OMat) where that lies near the starting structure, and from the starting structure too where the guess goes far. A few collinear magnetic orders are tried wherever a moment survives, and the relaxation keeps the starting symmetry unless such an order lowers it. All this is at 0 K, for perfectly ordered crystals, without zero-point energy, spin–orbit coupling, a Hubbard U or long-range dispersion forces.", "caveats": ["Its PAW files were made for PBE, and in tests two programs' LDA formation energies typically differed by 0.01 eV per atom, and by 0.02 in oxides."]}, "values": {"volume_Å3_per_atom": 16.05, "density_g_per_cm3": 7.47, "formation_energy_eV_per_atom": -0.325, "band_gap_eV": 0.0, "magnetic_order": "none"}, "structure": {"cell": {"a": 5.775}, "sites": [["Ni", "4a", 0, 0, 0], ["Se", "8c", 0.3717, 0.3717, 0.3717]], "relaxed_in": "LDA", "starting_structure": "a measured one from the Crystallography Open Database", "before_relaxation": {"space_group": "Pa-3", "cell": {"a": 5.961}, "sites": [["Ni", "4a", 0, 0, 0], ["Se", "8c", 0.38, 0.38, 0.38]]}}, "measured": ["Measured at an unlisted temperature: a = 5.961 Å (Adachi et al., Journal of the Physical Society of Japan 26, 631, 1969; COD 1537617). The relaxed volume is 9.1% smaller. In the measured cell, the relaxed fractional coordinates put every atom within 0.09 Å of its measured place. One Se atom's nearest Se in the measured crystal lies at 2.48 Å, and in the relaxed one those two lie 2.57 Å apart. Either the calculation or the measurement may be at fault, since published coordinates are often much less sure than the cell."], "notes_on_the_results": {"notes": ["Relaxed NiSe₂: space group Pa-3, 12 atoms in the primitive cell, 16.05 Å³ per atom, 7.47 g/cm³", "Neighbours: Ni has 6 Se at 2.39 Å [NiSe₆ octahedron, angles 84 to 96°]. Se has 3 Ni at 2.39 Å and 1 Se at 2.57 Å.", "Formation energy: −0.325 eV per atom, from ferromagnetic fcc Ni (space group Fm-3m) and trigonal Se (space group P3_121).", "Magnetism: no moments. No lower state came from starting with parallel or opposed spins.", "Band gap (LDA): none, so it is a metal. The density of states at the Fermi level, averaged over about 0.1 eV, is 0.43 per eV per atom."]}, "run_times": {"this_calculation": ["LDA single point, 7 runs (12 atoms): from 4 s (250 k-points, light settings) to 27 s (250 k-points, spin-polarised, light settings) on 4 vCPUs (AMD EPYC), summing to 85 s.", "LDA single point, 4 runs (spin-polarised, light settings): from 16 s (24 atoms, 5×5×5 k-mesh) to 62 s (24 atoms, 128 k-points) on 16 vCPUs, summing to 2.1 min.", "LDA relaxation (12 atoms, 250 k-points, 7 steps): 70 s on 4 vCPUs (Intel Xeon).", "LDA single point with band energies (12 atoms, 250 k-points, bands at 69 k-points): 15 s on 4 vCPUs (AMD EPYC).", "Together these used 45 vCPU-minutes."]}}